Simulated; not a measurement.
{"formula": "BaCaGa4O8", "space_group": "Imm2", "property": "second-order optical susceptibility", "method": {"name": "r²SCAN perturbation theory to third order, for the electrons at low frequency with the ions held", "program": "The DFT code, with our own scripts for the figures over directions", "known_error": "In our tests on 17 crystals with gaps over 1.5 eV in r²SCAN, a main entry was typically 15% from the one measured with infrared light and at worst 3 times it, in NaNO₂, and small entries were far rougher."}, "notes": ["The response has local fields but no excitons, and keeps r²SCAN's own gap, which is about 3.8 eV on its k-mesh, though a mesh can miss the band edges.", "d is half of χ⁽²⁾, in Voigt's notation with x, y and z along a, b and c. Symmetry, and Kleinman's at low frequency, gives the entries that aren't listed, and all change sign in the inverted crystal.", "A powder's d is Kurtz and Perry's root mean square over orientations, which ignores phase matching. The largest d is a size, without its sign.", "Miller's ratio is the powder's d over the cube of the mean linear susceptibility.", "The remaining notes are on the crystal's structure and ground state.", "The gap in r²SCAN is typically 20 to 30% too narrow, by our tests."], "values": {"powder_d_pm_per_V": 0.88, "largest_d_with_pump_and_harmonic_polarised_alike_pm_per_V": 1.6, "light_polarised_for_that_d": "along c", "d_pm_per_V": {"d33": -1.6, "d32": 1.01, "d31": 0.55}, "refractive_indices_for_light_polarised": {"along a": 1.797, "along b": 1.839, "along c": 1.828}, "miller_ratio_pm_per_V": 0.071}, "structure": {"cell": {"a": 8.235, "b": 9.185, "c": 5.159}, "sites": [["Ba", "2a", 0, 0, 0], ["Ca", "2b", 0, 0.5, 0.4207], ["Ga", "8e", 0.2084, 0.3325, 0.9495], ["O", "4c", 0.1925, 0, 0.5633], ["O", "4d", 0, 0.3262, 0.0786], ["O", "8e", 0.2047, 0.3345, 0.5918]], "relaxed_in": "r²SCAN", "starting_structure": "a measured one from the Crystallography Open Database"}, "ground_state": {"method": "r²SCAN", "program": "dft", "energy_above_hull_meV_per_atom": 0, "magnetic_order": "none"}, "run_times": {"this_property": ["r²SCAN DFPT Raman tensors and χ⁽²⁾ with their ground state (14 atoms, 3×3×3 k-mesh, 5×5×5 k-mesh for the density and further k-points of its own for the field's response): 45 s on 16 vCPUs (AMD EPYC)."]}}